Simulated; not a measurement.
{"formula": "Sc2MgGaC", "space_group": "P4/mmm", "property": "relaxed structure and formation energy", "method": {"name": "r²SCAN", "program": "dft", "known_error": "On alloys and other crystals with few anions or none in our tests, it missed measured formation enthalpies by 0.05 eV per atom and volumes by 1.5% on average. Its competing phases and elements may have used any of our builds. Put on one zero, their energies agreed within 0.13 meV per atom in nine of ten, but about one magnetic run in fifty ended in another state."}, "notes": ["A learned potential took the relaxation's first steps, and DFT finished it. No distortion of lower symmetry was looked for, except any that an order of spins or orbitals brings, so the crystal may be unstable against one.", "The hull is built from a list of measured and predicted phases of these elements, in the same method. Most of those were relaxed by a learned potential and then loosely by DFT, which in a few left the potential's cell as it was.", "In our tests the cohesive energies of 22 transition metals missed by 0.4 eV per atom on average, and a compound carries its elements' errors in proportion.", "The states at the Fermi level are averaged over about 0.1 eV.", "Our list of phases has no other structure of this formula, so none was compared."], "structure": {"cell": {"a": 4.48, "c": 4.319}, "sites": [["Sc", "2e", 0, 0.5, 0.5], ["Mg", "1a", 0, 0, 0], ["Ga", "1c", 0.5, 0.5, 0], ["C", "1b", 0, 0, 0.5]], "relaxed_in": "r²SCAN", "before_relaxation": {"source": "a calculated one from the Alexandria database", "space_group": "P4/mmm", "cell": {"a": 4.5, "c": 4.337}, "sites": [["Sc", "2e", 0, 0.5, 0.5], ["Mg", "1a", 0, 0, 0], ["Ga", "1c", 0.5, 0.5, 0], ["C", "1b", 0, 0, 0.5]]}}, "values": {"formation_energy_eV_per_atom": -0.498, "energy_above_hull_meV_per_atom": 68, "cohesive_energy_eV_per_atom": 4.54, "band_gap_eV": 0.0, "states_at_fermi_level_per_eV_per_atom": 0.53, "unenhanced_sommerfeld_coefficient_mJ_per_K2_per_mol_of_atoms": 1.24, "density_g_per_cm3": 3.75, "volume_Å3_per_atom": 17.34, "magnetic_order": "none", "dimensions_of_bonding": 3, "is_polar": false, "nearest_neighbours_Å": {"Mg–C": 2.16, "Sc–C": 2.24, "Sc–Ga": 3.11}, "neighbours": {"Sc": "2 C at 2.24 Å (180° apart), 4 Mg at 3.11 Å, 4 Ga at 3.11 Å and 4 Sc at 3.17 Å", "Mg": "2 C at 2.16 Å (180° apart), 8 Sc at 3.11 Å and 4 Ga at 3.17 Å", "Ga": "8 Sc at 3.11 Å and 4 Mg at 3.17 Å [cuboctahedron]", "C": "2 Mg at 2.16 Å and 4 Sc at 2.24 Å [CMg₂Sc₄ octahedron]"}, "lowest_mixture_of_other_formulas": [{"formula": "Sc3GaC", "space_group": "Pm-3m", "share_of_atoms": 0.538, "formation_energy_eV_per_atom": -0.786, "structure_is_from": "the Materials Project"}, {"formula": "Mg5Ga2", "space_group": "Ibam", "share_of_atoms": 0.269, "formation_energy_eV_per_atom": -0.142, "structure_is_from": "the Materials Project"}, {"formula": "Sc3C4", "space_group": "P4/mnc", "share_of_atoms": 0.162, "formation_energy_eV_per_atom": -0.554, "structure_is_from": "the Materials Project"}, {"formula": "ScMgGa2", "space_group": "P4/mmm", "share_of_atoms": 0.031, "formation_energy_eV_per_atom": -0.492, "structure_is_from": "Alexandria"}], "energy_above_that_mixture_meV_per_atom": 68}, "notes_on_the_results": {"notes": ["The formation energy is relative to hcp Sc (ferromagnetic in r²SCAN, unlike the real metal; the moments lower that metal by about 40 meV per Sc atom), hcp Mg, α-Ga and graphite.", "No lower state came from starting with parallel or opposed spins."]}, "run_times": {"relaxation_and_ground_state": ["The learned potential PET-MAD, first guess at the structure, which DFT may not use (5 atoms): 11 s on 4 vCPUs (Intel Xeon).", "r²SCAN single point, 13 runs: from 4 s (5 atoms, 360 k-points, light settings) to 19 s (10 atoms, 192 k-points, spin-polarised, light settings) on 4 vCPUs (AMD EPYC), summing to 2.0 min.", "r²SCAN relaxation (5 atoms, 432 k-points, 4 steps): 10 s on 4 vCPUs (AMD EPYC).", "r²SCAN single point with band energies (5 atoms, 490 k-points, bands at 249 k-points): 8 s on 4 vCPUs (AMD EPYC).", "Together these used 10 vCPU-minutes."]}}